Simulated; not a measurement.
{"formula": "SrZrO3", "space_group": "I4/mcm", "property": "Seebeck coefficient against doping and temperature", "of": {"carriers": "electrons"}, "method": {"name": "Boltzmann equation at a constant relaxation time, on r²SCAN's bands with spin–orbit coupling", "program": "The DFT code and BoltzTraP2 26.3.1"}, "notes": ["BoltzTraP2 interpolated the bands from 172 k-points that symmetry leaves distinct, and misses further points near the edges by about 1 meV.", "Each mass is that of one parabolic band with as many electrons and the same conductivity or Seebeck coefficient.", "The values without an axis are for grains of all orientations side by side.", "While one sign of carrier conducts, the coefficient depends on how the relaxation time changes with energy, and not on its length. The second set of values has scattering in proportion to the density of states, which in doped crystals missed measurements by more, nearly always falling short, and sometimes had the wrong sign.", "Doping only moves the Fermi level in the static crystal's bands, which is crude at 10²¹ per cm³. Phonon drag and polarons are left out, and whether the crystal can be so doped or so heated isn't calculated.", "The remaining notes are on the crystal's structure and ground state.", "A real form can lie above another if it is made at high pressure or temperature. DFT can also misrank two forms, as r²SCAN puts rutile above anatase, and hcp Co above bcc.", "The gap in r²SCAN is typically 20 to 30% too narrow, by our tests."], "caution": "Some of these results are doubtful; see the notes after them.", "values": {"net_doping_per_cm3": [1e+18, 1e+19, 1e+20, 1e+21], "seebeck_coefficient_microvolt_per_K": {"300 K": [-539, -345, -171, -56], "600 K": [-649, -452, -260, -104], "900 K": [-709, -511, -316, -142]}, "seebeck_coefficient_with_scattering_by_density_of_states_microvolt_per_K": {"300 K": [-444, -254, -112, -27], "600 K": [-570, -374, -192, -63], "900 K": [-636, -439, -248, -94]}, "seebeck_coefficient_by_axis_microvolt_per_K": {"a": {"300 K": [-543, -349, -176, -55], "600 K": [-653, -455, -263, -105], "900 K": [-713, -515, -319, -145]}, "c": {"300 K": [-536, -341, -167, -57], "600 K": [-646, -448, -258, -103], "900 K": [-706, -508, -313, -138]}}, "conductivity_over_relaxation_time_1e18_per_ohm_m_s": {"300 K": [0.036, 0.36, 3.6, 37], "600 K": [0.036, 0.36, 3.6, 36], "900 K": [0.036, 0.36, 3.6, 35]}, "conductivity_over_relaxation_time_by_axis_1e18_per_ohm_m_s": {"a": {"300 K": [0.025, 0.25, 2.6, 27], "600 K": [0.026, 0.27, 2.7, 27], "900 K": [0.027, 0.27, 2.7, 27]}, "c": {"300 K": [0.056, 0.56, 5.6, 55], "600 K": [0.056, 0.56, 5.6, 54], "900 K": [0.055, 0.55, 5.5, 53]}}, "fermi_level_above_the_conduction_band_bottom_eV": {"300 K": [-0.08, -0.02, 0.06, 0.23], "600 K": [-0.24, -0.12, 0.01, 0.22], "900 K": [-0.42, -0.24, -0.05, 0.2]}, "conductivity_mass_in_electron_masses": {"300 K": [0.79, 0.79, 0.78, 0.77], "600 K": [0.78, 0.78, 0.77, 0.78], "900 K": [0.78, 0.78, 0.78, 0.8]}, "seebeck_mass_in_electron_masses": {"300 K": [1.4, 1.5, 1.6, 1.9], "600 K": [1.7, 1.7, 1.7, 1.9], "900 K": [1.8, 1.8, 1.8, 1.9]}, "highest_power_factor_over_relaxation_time_1e10_W_per_m_K2_s": {"300 K": 12, "600 K": 39, "900 K": 71}, "doping_at_that_power_factor_per_cm3": {"300 K": 3e+20, "600 K": 9e+20, "900 K": 1e+21}, "seebeck_coefficient_at_that_power_factor_microvolt_per_K": {"300 K": -105, "600 K": -112, "900 K": -142}, "gap_of_these_bands_eV": 4.21}, "structure": {"cell": {"a": 5.771, "c": 8.358}, "sites": [["Sr", "4b", 0, 0.5, 0.25], ["Zr", "4c", 0, 0, 0], ["O", "4a", 0, 0, 0.25], ["O", "8h", 0.192, 0.692, 0]], "relaxed_in": "r²SCAN", "starting_structure": "a calculated one from the Materials Project"}, "ground_state": {"method": "r²SCAN", "program": "dft", "energy_above_hull_meV_per_atom": 10, "magnetic_order": "none"}, "notes_on_the_results": {"notes": ["The bands have a gap of 4.21 eV, against a gap of 4.23 eV without spin–orbit coupling.", "Within 0.3 eV of their bottom, the conduction bands have minima at Γ (one valley) and at Γ (one valley, 0.05 eV higher).", "The highest power factor is sought among the dopings of 10¹⁷ to 10²¹ per cm³ that give the coefficient the carriers' own sign, and leave the Fermi level within 0.5 eV of the gap. At 900 K it is still rising at one of those limits.", "The remaining notes are on the crystal's structure and ground state.", "The crystal lies 10 meV per atom above another structure of this formula, a measured one (COD 1528398) in space group Pnma."], "on_the_method": {"known_error": "In our only tests with gaps over 1 eV in r²SCAN, on three oxides and TiCoSb, whose gaps reach 2.2 eV, it fell short of all 14 measured coefficients, typically by a third."}}, "run_times": {"this_property": ["r²SCAN+SOC single point with band energies, 3 runs (10 atoms, 75 k-points): from 6 s (bands at 25 k-points) to 17 s (bands at 135 k-points) on 16 vCPUs (AMD EPYC), summing to 31 s.", "BoltzTraP2, band interpolation and Boltzmann transport (10 atoms, 12 bands, 172 irreducible k-points): 7 s on 4 vCPUs (AMD EPYC).", "BoltzTraP2, band interpolation and search for valleys (10 atoms, 12 bands, 172 irreducible k-points): 4 s on 4 vCPUs (AMD EPYC).", "Together these used 9.0 vCPU-minutes."]}}